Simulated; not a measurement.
{"formula": "GdCoIn5", "space_group": "P4/mmm", "property": "plasma frequency and Fermi velocity", "method": {"name": "r²SCAN", "program": "The DFT code and BoltzTraP2 26.3.1", "known_error": "In our tests on 28 metals, its plasma frequencies missed the measured ones by 13% in the median and were mostly too high, most of all in the magnets Fe and FeSn, at 1.7 and 2.6 times the measured."}, "notes": ["BoltzTraP2 interpolated the bands from 812 irreducible k-points. The sums over the Fermi surface are at 300 K, without spin–orbit coupling, averaged over magnetic domains. The plasma frequency is Drude's, unscreened. All electrons are taken to have one mean free path λ, which isn't calculated. Correlations that make electrons heavier are left out.", "These are the figures of the magnetic order that is given, and can change much with that order.", "The remaining notes are on the crystal's structure and ground state.", "r²SCAN puts the magnetic metals Cr, Fe and Co too low in energy beside many of their compounds, so one that has been made can seem unstable, most of all where that element is among its competing phases.", "r²SCAN can choose the wrong magnetic order in a metal."], "structure": {"cell": {"a": 4.556, "c": 7.48}, "sites": [["Gd", "1a", 0, 0, 0], ["Co", "1b", 0, 0, 0.5], ["In", "1c", 0.5, 0.5, 0], ["In", "4i", 0, 0.5, 0.3084]], "relaxed_in": "r²SCAN", "starting_structure": "a calculated one from the Open Quantum Materials Database"}, "values": {"plasma_frequency_eV": 3.63, "rms_fermi_velocity_1e5_m_per_s": 5.9, "resistivity_times_mean_free_path_1e-16_ohm_m2": 23.5, "lowest_plasma_frequency_eV": 3.1, "highest_plasma_frequency_eV": 3.86, "resistivity_times_mean_free_path_along_best_axis_1e-16_ohm_m2": 21.3, "resistivity_times_mean_free_path_along_worst_axis_1e-16_ohm_m2": 29.8}, "ground_state": {"method": "r²SCAN", "program": "dft", "energy_above_hull_meV_per_atom": 2, "magnetic_order": "antiferromagnetic"}, "notes_on_the_results": {"notes": ["The plasma frequency is 3.86 eV in the ab plane and 3.10 along c, with a root mean square of 3.63. On their own k-mesh, these sums have 0.32 states per eV and atom at the Fermi level.", "The resistivity times λ is 21.3 × 10⁻¹⁶ Ω m² in the ab plane and 29.8 along c, with a harmonic mean of 23.5."]}, "run_times": {"this_property": ["r²SCAN single point with band energies, 8 runs (14 atoms, 288 k-points, spin-polarised): from 32 s (bands at 54 k-points) to 89 s (bands at 320 k-points) on 16 vCPUs (AMD EPYC), summing to 8.4 min.", "BoltzTraP2, band interpolation and Boltzmann transport, 4 runs (14 atoms): from 8 s (16 bands, 54 irreducible k-points) to 9 s (16 bands, 300 irreducible k-points) on 4 vCPUs, summing to 33 s.", "Together these used 2.3 vCPU-hours."]}}